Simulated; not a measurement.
{"formula": "MgSe", "space_group": "R-3m", "property": "band gap", "method": {"name": "HSE06, without phonons or spin–orbit coupling, but for the values that name the coupling", "program": "dft", "known_error": "In our tests on 150 semiconductors to which it gave 1 to 4 eV, HSE06 missed the measured gap by 0.3 eV on average, and was up to about 1 eV too narrow in ionic ones."}, "notes": ["HSE06's band edges were sought on its k-mesh, at points where the ground state's bands lie at or near their edges, and where its own levels pointed to a narrower gap. So a place that symmetry doesn't fix is usually taken from those bands, and is only rough.", "Coordinates of k are in the reciprocal axes of the conventional cell."], "structure": {"cell": {"a": 4.323, "c": 21.577}, "sites": [["Mg", "6c", 0, 0, 0.2168], ["Se", "6c", 0, 0, 0.0923]], "relaxed_in": "r²SCAN+rVV10", "starting_structure": "a calculated one from the Alexandria database"}, "values": {"band_gap_eV": 3.34, "gap_type": "indirect", "valence_top_at": "near k = (0.11, 0.11, 0)", "conduction_bottom_at": "Γ", "least_direct_gap_eV": 3.46, "least_direct_gap_at": "Γ", "band_gap_with_spin_orbit_eV": 3.33}, "measured": ["Measured on MgSe (zinc blende, F-43m): band gap 4.05 eV (300 K).", "Measured on MgSe (zincblende, F-43m): band gap 4.0 eV."], "ground_state": {"method": "r²SCAN+rVV10", "program": "dft", "energy_above_hull_meV_per_atom": 146, "band_gap_eV": 2.9, "magnetic_order": "none"}, "notes_on_the_results": {"notes": ["The gap with spin–orbit coupling is HSE06's, less the 0.01 eV that the coupling takes from the gap in r²SCAN on this structure.", "The remaining notes are on the crystal's structure and ground state.", "The crystal lies 146 meV per atom above another structure of this formula, a measured one (COD 9008673) in space group Fm-3m."]}, "run_times": {"this_property": ["HSE06 single point with band energies (4 atoms, 108 k-points, bands at 2 k-points): 13 s on 16 vCPUs (AMD EPYC).", "r²SCAN single point, 2 runs (4 atoms): 4 s (108 k-points) and 7 s (392 k-points) on 4 vCPUs (AMD EPYC).", "r²SCAN single point with band energies, 2 runs (4 atoms, 108 k-points): 4 s (bands at 11 k-points) and 6 s (bands at 69 k-points) on 4 vCPUs (AMD EPYC).", "r²SCAN+SOC single point with band energies (4 atoms, 108 k-points, with a search for the band edges over many further k-points): 5 s on 16 vCPUs (AMD EPYC).", "Together these used 6.2 vCPU-minutes.", "Of these, the runs added for a study of the band edges with spin–orbit coupling (methods run: r²SCAN, r²SCAN+SOC) used 2.7 vCPU-minutes.", "A calculation may also rest on runs that weren't added for it."]}}